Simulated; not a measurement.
{"formula": "Li(H2SeO3)(HSeO3)", "space_group": "Pc", "property": "relaxed structure and ground state", "method": {"name": "PBE", "program": "dft", "in_general": "The crystal is relaxed with density functional theory in a plane-wave PAW code, using PBE, a GGA functional, with spin. DFT starts from a learned potential's guess (PET-MAD or PET-OMat) where that lies near the starting structure, and from the starting structure too where the guess goes far. A few collinear magnetic orders are tried wherever a moment survives, and the relaxation keeps the starting symmetry unless such an order lowers it. All this is at 0 K, for perfectly ordered crystals, without zero-point energy, spin–orbit coupling, a Hubbard U or long-range dispersion forces."}, "values": {"volume_Å3_per_atom": 11.92, "density_g_per_cm3": 3.06, "formation_energy_eV_per_atom": -1.053, "band_gap_eV": 4.31, "least_direct_gap_eV": 4.35, "magnetic_order": "none"}, "structure": {"cell": {"a": 5.567, "b": 8.49, "c": 7.199, "beta": 122.78}, "sites": [["Li", "2a", 0, 0.2142, 0], ["H", "2a", -0.0081, 0.3759, 0.6106], ["H", "2a", 0.4997, 0.2255, 0.564], ["H", "2a", 0.9054, 0.1495, 0.3335], ["Se", "2a", 0.3286, 0.1034, 0.7759], ["Se", "2a", 0.609, 0.3765, 0.2341], ["O", "2a", 0.0803, 0.0301, 0.5224], ["O", "2a", 0.1638, 0.2613, 0.8066], ["O", "2a", 0.4103, 0.2744, 0.3017], ["O", "2a", 0.5773, 0.2052, 0.7244], ["O", "2a", 0.808, 0.225, 0.1993], ["O", "2a", 0.8845, 0.4598, 0.4879]], "relaxed_in": "PBE", "starting_structure": "a measured one, of the deuterated compound, from the Crystallography Open Database", "before_relaxation": {"space_group": "Pc", "cell": {"a": 5.447, "b": 7.903, "c": 7.148, "beta": 122.41}, "sites": [["Li", "2a", 0, 0.2433, 0], ["H", "2a", 0.0133, 0.3876, 0.6077], ["H", "2a", 0.4988, 0.2275, 0.5542], ["H", "2a", 0.9005, 0.1484, 0.3247], ["Se", "2a", 0.3295, 0.1008, 0.7674], ["Se", "2a", 0.6189, 0.3946, 0.2291], ["O", "2a", 0.0779, 0.0248, 0.519], ["O", "2a", 0.1717, 0.2737, 0.7975], ["O", "2a", 0.4168, 0.2912, 0.299], ["O", "2a", 0.5755, 0.2012, 0.7121], ["O", "2a", 0.8042, 0.2299, 0.1921], ["O", "2a", 0.9005, 0.4781, 0.4757]]}}, "measured": ["Measured at an unlisted temperature: a = 5.447 Å, b = 7.903 Å, c = 7.148 Å and β = 122.41° (Liminga and Tellgren, Acta Crystallographica B 38, 1551, 1982; COD 2107041). That crystal had deuterium in place of hydrogen. The relaxed volume is 10.1% larger. In the measured cell, the relaxed fractional coordinates put every atom within 0.24 Å of its measured place."], "notes_on_the_results": {"notes": ["Relaxed Li(H₂SeO₃)(HSeO₃): space group Pc, 24 atoms in the primitive cell, 11.92 Å³ per atom, 3.06 g/cm³", "Neighbours: Li has 6 O (5 at 2.08 to 2.21 and 1 at 2.83 Å) [LiO₆ octahedron, uneven bonds, angles 78 to 99°]. H1, H2 and H3 have 1 O at 1.01 to 1.04 Å, and face 1 O at 1.55 to 1.72 Å (O–H···O 172 to 176°). Se1 and Se2 have 3 O at 1.67 to 1.83 Å [SeO₃ trigonal pyramid]. O1 and O2 have 1 H at 1.55 Å on another atom, 1 Se at 1.70 Å and 1 Li at 2.08 to 2.11 Å. O3 has 1 Se at 1.67 Å and 1 Li at 2.20 Å. O4 and O5 have 1 H at 1.01 to 1.04 Å, 1 Se at 1.80 to 1.83 Å and 1 Li at 2.10 to 2.21 Å. O6 has 1 H at 1.04 Å, 1 Se at 1.78 Å and 1 Li at 2.83 Å. The shortest Li–Se distance is 3.17 Å.", "The strongest bonds, judged by their lengths, form layers, and the shortest contact between those is Li–O at 2.83 Å.", "Formation energy: −1.053 eV per atom, from bcc Li (space group Im-3m), H₂ molecules, trigonal Se (space group P3_121) and O₂ molecules.", "Magnetism: no moments survive from a start with parallel spins.", "Band gap (PBE): 4.31 eV, indirect, from the zone-boundary point k = (0.5, 0, 0) to the zone-boundary point k = (0.5, 0.5, 0). The least direct gap is 4.35 eV, at the zone-boundary point k = (0.5, 0.5, 0). Here k is in the reciprocal axes of the conventional cell."]}, "run_times": {"this_calculation": ["The learned potential PET-MAD, first guess at the structure, which DFT may not use (24 atoms): 11 s on 4 vCPUs (Intel Xeon).", "PBE single point (24 atoms, 40 k-points, spin-polarised): 17 s on 4 vCPUs (AMD EPYC).", "PBE relaxation, 3 runs (24 atoms): from 9 s (32 k-points, 7 steps) to 30 s (144 k-points, 2 steps) on 16 vCPUs, summing to 51 s.", "PBE single point with band energies (24 atoms, 32 k-points, bands at 89 k-points): 15 s on 16 vCPUs (AMD EPYC).", "PBE single point with band energies (24 atoms, 32 k-points, bands at 19 k-points): 10 s on 4 vCPUs (AMD EPYC).", "Together these used 20 vCPU-minutes."]}}